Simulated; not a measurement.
{"formula": "Sc5ZrAl6", "space_group": "Immm", "property": "magnetic ground state among collinear orders", "method": {"name": "r²SCAN", "program": "dft", "known_error": "On metals with no moment on V to Ni or in an f shell in our tests, it told rightly whether a magnet has a net moment or is an antiferromagnet in 4 of 7, gave moments to 7 of 18 that have no magnetic order, and made weak magnets' moments several times too large. Its competing phases and elements may have used any of our builds. Put on one zero, their energies agreed within 0.13 meV per atom in nine of ten, but about one magnetic run in fifty ended in another state."}, "structure": {"cell": {"a": 4.759, "b": 6.768, "c": 14.241}, "sites": [["Sc", "2a", 0, 0, 0], ["Sc", "4i", 0, 0, 0.3361], ["Sc", "4j", 0.5, 0, 0.1691], ["Zr", "2d", 0.5, 0, 0.5], ["Al", "4h", 0, 0.2543, 0.5], ["Al", "8l", 0, 0.2471, 0.167]], "relaxed_in": "r²SCAN", "starting_structure": "a calculated one from the Alexandria database"}, "values": {"magnetic_order": "none", "kind_of_order_is_decided_in_this_method": true, "net_moment_μB_per_formula_unit": 0.0}, "ground_state": {"method": "r²SCAN", "program": "dft", "energy_above_hull_meV_per_atom": 39}, "notes_on_the_results": {"notes": ["No lower state came from starting with parallel spins."]}}